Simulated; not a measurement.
{"formula": "TiRuIr6", "space_group": "P4/mmm", "property": "Bader charges", "method": {"name": "r²SCAN, with Bader's analysis of the density", "program": "our DFT code", "known_error": "In our tests on over 100 crystals, our DFT code's and VASP's mean charges of an element differed by 0.01 e in the median, and by about 0.3 e at most, in perchlorates, where our DFT code's match a calculation with all the electrons."}, "notes": ["A Bader charge is not an oxidation state: in a salt it's usually smaller, and in an alloy it also counts how the atoms share the space.", "Our own script averages the atoms' charges, and gives any maximum of the density on a bond between two like atoms of a non-metal or metalloid to those atoms.", "Electrons between the atoms, as in an electride, count as an atom's unless the density has a maximum there.", "The values leave out spin–orbit coupling."], "structure": {"cell": {"a": 5.433, "c": 3.845}, "sites": [["Ti", "1a", 0, 0, 0], ["Ru", "1c", 0.5, 0.5, 0], ["Ir", "2f", 0, 0.5, 0], ["Ir", "4k", 0.2538, 0.2538, 0.5]], "relaxed_in": "r²SCAN", "starting_structure": "a calculated one from the Alexandria database"}, "values": {"mean_charges_e": {"Ti": 1.62, "Ru": 0.41, "Ir": -0.34}, "mean_basin_volumes_Å3": {"Ti": 8.3, "Ru": 12.4, "Ir": 15.5}}, "ground_state": {"method": "r²SCAN", "program": "our DFT code", "energy_above_hull_meV_per_atom": 39, "magnetic_order": "none"}, "run_times": {"this_property": ["Our DFT code, r²SCAN single point with Bader charges (8 atoms, 784 k-points): 20 s on 4 vCPUs (AMD EPYC)."]}}